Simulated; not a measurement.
{"series": "A molecule breaks one of a surface atom's bonds (the etchant: HF; the proton's relay: none; the surface: Si(100)-(2×1), with one OH and one H on each dimer, and every OH on the same side of the row; the site: 1; the atom's end groups: (OH); the atom's bonds to the solid: 3; the kind of bond: one to the solid)", "what_changes": "the bond", "about": "These values are gathered from the members' own records, and the series may have further members that aren't given here. A pair of members is compared in the methods that have both. The methods disagree on it if two put it in opposite orders, each by more than any stated margin, and it's otherwise too close to tell if one is within that margin. Signs are counted likewise. A percentage is null where the mean size is within the margin. Agreement between methods doesn't show that they're right.", "quantities": [{"quantity": "the barrier from the lowest earlier minimum on the surface to the saddle, in eV"}, {"quantity": "the largest rise on the whole way from the reactants to the products, any desorption included, in eV"}, {"quantity": "the saddle's energy from the gas, in eV"}, {"quantity": "the adsorption energy, in eV", "methods_and_checks": ["Plane-wave PAW DFT on slabs in the DFT code, with no zero-point terms. A learned potential proposed the structures, r²SCAN+rVV10 converged them, and any other method is a single point on those. Where 17 saddles from the same search were set against experiments, mostly for small molecules on silicon and metals, r²SCAN+rVV10's energy from the gas was off by 0.38 eV on average (70% of their mean size), and too low in 16. Against seven measured activation energies of eliminations from silanes, halodisilanes and germanes in the gas, r²SCAN+rVV10 with zero-point terms was off by 0.18 eV on average (8%), and missed our mark on the changes between like reactions (0.28 eV off, or about 100% of their mean size). On those molecules ωB97M-V (7%) and CCSD(T) (5%) met our marks. The highest step of one atom's removal didn't predict the measured activation energies of eight whole etches of Si and SiO₂, and missed our mark. Three of those, all by halogens or their atoms, had a stage for which no path to a stable product was found, and the other five were off by 0.8 eV on average (about 80%). RPBE has no dispersion term, so can put a state that dispersion binds, as it does a large adsorbed molecule, far too high. The methods' agreement is therefore also counted without it. A value “on a cluster” is a hybrid's on the slab, corrected to the named method on a cluster that is cut from it, and so isn't independent of that hybrid's."], "agreement": {"margin": 0.03, "all methods but CCSD(T) on a cluster and RPBE": {"on_each_pair's_order": {"agree": 0, "disagree": 0, "too_close_to_tell": 1}}, "all methods": {"on_each_pair's_order": {"agree": 0, "disagree": 0, "too_close_to_tell": 1}}, "HSE06-D3(BJ) against r²SCAN+rVV10": {"on_each_pair's_order": {"agree": 0, "disagree": 0, "too_close_to_tell": 1}, "mean_difference": 0.045, "mean_absolute_difference_as_percent_of_the_mean_size": 6.2}, "rev-vdW-DF2 against r²SCAN+rVV10": {"on_each_pair's_order": {"agree": 0, "disagree": 0, "too_close_to_tell": 1}, "mean_difference": 0.035, "mean_absolute_difference_as_percent_of_the_mean_size": 4.8}, "ωB97M-V against r²SCAN+rVV10": {"on_each_pair's_order": {"agree": 0, "disagree": 0, "too_close_to_tell": 1}, "mean_difference": 0.065, "mean_absolute_difference_as_percent_of_the_mean_size": 8.9}, "CCSD(T) on a cluster against r²SCAN+rVV10": {"on_each_pair's_order": {"agree": 0, "disagree": 0, "too_close_to_tell": 1}, "mean_difference": 0.09, "mean_absolute_difference_as_percent_of_the_mean_size": 12.3}, "RPBE against r²SCAN+rVV10": {"on_each_pair's_order": {"agree": 0, "disagree": 0, "too_close_to_tell": 1}, "mean_difference": 0.32, "mean_absolute_difference_as_percent_of_the_mean_size": 43.8}}}, {"quantity": "the reaction energy, in eV", "methods_and_checks": ["Plane-wave PAW DFT on slabs in the DFT code, with no zero-point terms. A learned potential proposed the structures, r²SCAN+rVV10 converged them, and any other method is a single point on those. Where 17 saddles from the same search were set against experiments, mostly for small molecules on silicon and metals, r²SCAN+rVV10's energy from the gas was off by 0.38 eV on average (70% of their mean size), and too low in 16. Against seven measured activation energies of eliminations from silanes, halodisilanes and germanes in the gas, r²SCAN+rVV10 with zero-point terms was off by 0.18 eV on average (8%), and missed our mark on the changes between like reactions (0.28 eV off, or about 100% of their mean size). On those molecules ωB97M-V (7%) and CCSD(T) (5%) met our marks. The highest step of one atom's removal didn't predict the measured activation energies of eight whole etches of Si and SiO₂, and missed our mark. Three of those, all by halogens or their atoms, had a stage for which no path to a stable product was found, and the other five were off by 0.8 eV on average (about 80%). RPBE has no dispersion term, so can put a state that dispersion binds, as it does a large adsorbed molecule, far too high. The methods' agreement is therefore also counted without it. A value “on a cluster” is a hybrid's on the slab, corrected to the named method on a cluster that is cut from it, and so isn't independent of that hybrid's."], "agreement": {"margin": 0.03, "all methods but CCSD(T) on a cluster and RPBE": {"on_each_pair's_order": {"agree": 1, "disagree": 0}}, "all methods": {"on_each_pair's_order": {"agree": 1, "disagree": 0}}, "HSE06-D3(BJ) against r²SCAN+rVV10": {"on_each_pair's_order": {"agree": 1, "disagree": 0}, "mean_difference": 0.225, "mean_absolute_difference_as_percent_of_the_mean_size": 17.9}, "rev-vdW-DF2 against r²SCAN+rVV10": {"on_each_pair's_order": {"agree": 1, "disagree": 0}, "mean_difference": 0.15, "mean_absolute_difference_as_percent_of_the_mean_size": 12.0}, "ωB97M-V against r²SCAN+rVV10": {"on_each_pair's_order": {"agree": 1, "disagree": 0}, "mean_difference": -0.04, "mean_absolute_difference_as_percent_of_the_mean_size": 3.2}, "CCSD(T) on a cluster against r²SCAN+rVV10": {"on_each_pair's_order": {"agree": 1, "disagree": 0}, "mean_difference": 0.055, "mean_absolute_difference_as_percent_of_the_mean_size": 4.4}, "RPBE against r²SCAN+rVV10": {"on_each_pair's_order": {"agree": 1, "disagree": 0}, "mean_difference": 0.655, "mean_absolute_difference_as_percent_of_the_mean_size": 52.2}}}]}